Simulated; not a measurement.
{"formula": "ZnRh2O4", "space_group": "Fd-3m", "property": "point defect", "of": {"defect": "O vacancy"}, "method": {"name": "DD-RSH-CAM supercell at one k-point, with the atoms held where r²SCAN left them after a search in PBEsol, and corrected for its size", "program": "VASP 6.6.1, with our DFT code for the band gap and the permittivities, and pydefect 0.10.1 for the correction", "known_error": "Seven anion vacancies' levels were 0.2 eV from measured ones on average."}, "notes": ["Charges from +2 to −2 were calculated, in a supercell of 84 atoms whose images lie 10.4 Å apart. There, at one mean-value k-point, away from Γ, VASP relaxed eleven defect structures with PBEsol, and then, with r²SCAN, the best at each charge that the defect held. A relaxation stops, often at its first step in the second functional, once it is predicted to gain under 4 meV more in the first or 8 meV in the second, and that gain is counted. One that runs out of steps may have up to 50 meV left. The size correction (after Kumagai and Oba) uses a static permittivity of 11.0.", "VASP then ran DD-RSH-CAM on three of the defect's structures and on the perfect cell, with the atoms held. Those are the states that were stable in r²SCAN or might become so, and the hybrid hasn't tested any other charge. The valence-band top is the perfect cell's highest level, moved by r²SCAN's step from its k-point to the true top, and the gap of 3.7 eV is DD-RSH-CAM's by our DFT code. DD-RSH-CAM's share of exact exchange falls from 100% at short range to 14% at long range, which is the inverse of the crystal's electronic permittivity, and is half way between at 0.3 Å. Where a band edge is made of d levels whose shell isn't full, DD-RSH-CAM's gap can be far too wide: by 1 to 3 eV in the monoxides from MnO to NiO (Liu et al., 2020, J. Phys.: Condens. Matter 32, 015502). In our tests it is 0.7 eV too wide in TiO₂, whose shell is empty, and in LiCoO₂, whose cobalt has no moment, it is 6.5 eV where HSE06 gives 4.2.", "Each charge's spin was chosen at a k-point that splits degenerate levels, and in PBEsol unless another came close there, so a higher one may be the true one.", "The remaining notes are on the crystal's structure and ground state.", "The gap of an oxide of Zn, Cd, In or tetravalent Sn in r²SCAN is often half the real one."], "caution": "Some of these results are doubtful; see the notes after them.", "values": {"host_band_gap_eV": 3.69, "stable_charges": [0, -1, -2], "transition_levels": [{"charges": "0/-1", "above_valence_band_eV": 2.88, "below_conduction_band_eV": 0.8}, {"charges": "-1/-2", "above_valence_band_eV": 3.03, "below_conduction_band_eV": 0.66}]}, "structure": {"origin_choice": 2, "cell": {"a": 8.521}, "sites": [["Zn", "8a", 0.125, 0.125, 0.125], ["Rh", "16d", 0.5, 0.5, 0.5], ["O", "32e", 0.2599, 0.2599, 0.2599]], "relaxed_in": "r²SCAN", "starting_structure": "a measured one from the Crystallography Open Database"}, "ground_state": {"method": "r²SCAN", "program": "our DFT code", "energy_above_hull_meV_per_atom": 0, "magnetic_order": "none"}, "notes_on_the_results": {"notes": ["As the Fermi level rises through the gap, the defect's charge goes from 0 to −1, then −2. (0/−1) lies 2.88 eV above the valence-band top and 0.80 eV below the conduction-band bottom. (−1/−2) lies 3.03 eV above the valence-band top and 0.66 eV below the conduction-band bottom. No positive state was found to be stable in the gap.", "Counting from the valence-band top, the study from r²SCAN's energies, in HSE06's gap of 2.9 eV, has (0/−1) at 2.32 eV; (−1/−2) at 2.65 eV. That puts (0/−1) 0.59 eV and (−1/−2) 0.26 eV below HSE06's conduction-band bottom.", "At a charge of 0, its nearest Zn (at first 1.99 Å away) moves about 0.4 Å inwards, and its 3 nearest Rh (at first 2.05 Å away) move about 0.1 Å inwards. At a charge of −1, with one unpaired electron and 63% of the atoms' spin on one Rh, its nearest Zn (at first 1.99 Å away) moves about 0.55 Å inwards, and its 3 nearest Rh (at first 2.05 Å away) move about 0.15 Å inwards. At a charge of −2, with two unpaired electrons and 81% of the atoms' spin on three Rh, its nearest Zn (at first 1.99 Å away) moves about 0.65 Å inwards, and its 3 nearest Rh (at first 2.05 Å away) move about 0.15 Å inwards.", "At a charge of 0, DD-RSH-CAM leaves a force of 0.9 eV/Å, net of any in the perfect cell, on an atom, so that state might gain up to some tenths of an eV by relaxing.", "The charge −1 is stable by only 0.07 eV, which is within this method's error, so it may not be stable at all."]}, "run_times": {"this_property": ["Our DFT code, r²SCAN DFPT permittivity and Born charges with their ground state (14 atoms, 5×5×5 k-mesh, further k-points of its own for the field's response): 18 s on 16 vCPUs (AMD EPYC).", "Our DFT code, RPA@r²SCAN dielectric matrix at one q-point with its ground state (14 atoms, 4 k-points, 645 empty bands, 150 eV screening cutoff): 8 s on 16 vCPUs (Intel Xeon).", "Our DFT code, DD-RSH-CAM single point (14 atoms, 5×5×5 k-mesh): 21 s on 16 vCPUs (Intel Xeon 6975P-C).", "Our DFT code, DD-RSH-CAM's screened stand-in single point with band energies (14 atoms, 5×5×5 k-mesh, bands at 3 k-points): 75 s on 16 vCPUs (AMD EPYC).", "Our DFT code, r²SCAN single point (14 atoms, 4×4×4 k-mesh): 4 s on 4 vCPUs (AMD EPYC 9R14).", "Our DFT code, HSE06 single point with band energies (14 atoms, 5×5×5 k-mesh, bands at 3 k-points): 57 s on 16 vCPUs (AMD EPYC).", "Our DFT code, r²SCAN single point with band energies (14 atoms, 5×5×5 k-mesh, bands at 4 k-points): 7 s on 4 vCPUs (AMD EPYC).", "Our DFT code, r²SCAN DFPT Γ-point phonons, permittivity and Born charges with their ground state (14 atoms, 5×5×5 k-mesh, further k-points of its own for the field's response): 37 s on 16 vCPUs (AMD EPYC).", "pydefect, finite-size charge corrections, 13 runs: 2 to 4 s each on 4 vCPUs, summing to 34 s.", "Its runs, timed or not, include those on the perfect crystal, and the semilocal search for the defect's structures."]}}